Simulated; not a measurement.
{"formula": "Ba2ZnIn2", "space_group": "C2/m", "property": "optical response and colour of a metal", "method": {"name": "r²SCAN", "program": "dft", "known_error": "In our tests on 21 metals, its reflectance near 633 nm missed the measured one by 4 percentage points in the median, but by 19 to 28 in copper, TiN and AuAl₂, and in an earlier test by 38 in VN."}, "notes": ["The spectrum is that of independent particles, without local fields or spin–orbit coupling. The free electrons' damping isn't calculated, but taken as 0.1 eV. The transitions between bands are smeared by 0.1 eV, and their lifetimes, which would smooth peaks and dips, are left out.", "A reflectance is a flat surface's at normal incidence, and the colour is that of its mirror reflection in daylight. They and ε are means over polarisations. The film is free-standing and has that mean ε, and the sunlight is AM1.5G. The sphere is far smaller than the wavelength, and a value for a range is a mean over photon energy. The dip is the lowest clear local minimum from 390 to 750 nm, and its place is only rough.", "The lowest plasmon is taken as the first energy at which ε₁ rises through zero with an ε₂ under 2, or under 5 if that zero is sharp. The strongest peak of energy loss can lie far higher. Over 8 eV ε₁ often grazes zero, so the plasmon can be many eV wide, and another zero could have counted. Its energy hasn't been tested against measurement."], "values": {"unscreened_plasma_energy_of_free_electrons_eV": 2.25, "least_unscreened_plasma_energy_over_polarisations_eV": 1.98, "polarisation_of_plasmon_and_onset": "in the direction in which the crystal conducts best", "lowest_plasmon_eV": 9.91, "interband_onset_eV": null, "reflectance_percent": {"450 nm": 52, "550 nm": 49, "633 nm": 48, "650 nm": 48}, "permittivity_at_633_nm": {"ε1": 1.8, "ε2": 16}, "dip_in_reflectance": {"wavelength_nm": 600, "reflectance_percent": 48}, "interband_ε2": {"0.5 eV": 50, "0.75 eV": 32, "1 eV": 22, "1.25 eV": 18, "1.5 eV": 19, "2 eV": 16, "3 eV": 11, "5 eV": 3.8}, "colour_CIELAB": {"L*": 76, "a*": -1, "b*": -2, "C*": 3}, "sunlight_absorbed_by_an_opaque_piece_percent": 48, "daylight_through_a_10_nm_film_percent": 27, "width_of_hyperbolic_range_eV": 0.0, "absorption_of_a_small_sphere_in_water_um2_per_um3": {"400 to 700 nm": 18, "700 to 1350 nm": 7.2}, "mean_interband_ε2_from_800_to_2500_nm": 26}, "structure": {"cell": {"a": 11.926, "b": 5.219, "c": 12.247, "beta": 116.93}, "sites": [["Ba", "4i", 0.0883, 0, 0.3834], ["Ba", "4i", 0.3177, 0, 0.8361], ["Zn", "4i", 0.3671, 0, 0.1452], ["In", "4i", 0.0918, 0, 0.9459], ["In", "4i", 0.387, 0, 0.3842]], "relaxed_in": "r²SCAN", "starting_structure": "a calculated one from the Alexandria database"}, "ground_state": {"method": "r²SCAN", "program": "dft", "energy_above_hull_meV_per_atom": 57, "magnetic_order": "none"}, "notes_on_the_results": {"notes": ["The free electrons' plasma energy is 2.25 eV (2.6 along b, 2.2 at 38° from c and 2.0 at 12° from a). The plasmon is given for light polarised in the direction in which the crystal conducts best. That polarisation's ε₁ first rises through zero at 1.64 eV, but with an ε₂ of 13 that is too damped to count as a plasmon. The lowest zero that is sharp, or has little loss, is the plasmon at 9.91 eV.", "For light polarised in the direction in which the crystal conducts best, the ε₂ of the transitions between bands is already over 1 at 0.3 eV, the lowest energy that is looked at, so no onset is given. A clear window, in which it stays under 1 just above the plasmon, is looked for only where the plasmon lies under 5 eV.", "At 633 nm, depending on the polarisation, the reflectance runs from 43 to 51%, a contrast of 8 points.", "The absorption of a small sphere of it in water has no strong, clear peak between 0.5 and 5 eV, but rises to 135 μm² per μm³ by 5 eV. The sphere's plasmon needs ε₁ near −3.5 and a small ε₂.", "From 0.60 eV to 1.64 eV, ε₁ is negative for one polarisation and positive for another, and that is the widest of several such stretches. But to count as hyperbolic it has to be larger in size than ε₂ in both, and no such range is 0.05 eV wide. Within that stretch it comes nearest at 1.05 eV, where ε is −5.8 + 19i nearly perpendicular to the ab plane and 6.4 + 22i at 3° from a."]}, "run_times": {"this_property": ["r²SCAN single point with independent-particle optics (10 atoms, 200 k-points, 100-point k-mesh for the optics, 170 bands, k·p interpolation between the k-points): 55 s on 16 vCPUs (AMD EPYC)."]}}